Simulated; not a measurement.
{"formula": "V2MoRh9", "space_group": "R3m", "property": "Bader charges", "method": {"name": "r²SCAN, with Bader's analysis of the density", "program": "our DFT code", "known_error": "In our tests on over 100 crystals, our DFT code's and VASP's mean charges of an element differed by 0.01 e in the median, and by about 0.3 e at most, in perchlorates, where our DFT code's match a calculation with all the electrons."}, "notes": ["A Bader charge is not an oxidation state: in a salt it's usually smaller, and in an alloy it also counts how the atoms share the space.", "Our own script averages the atoms' charges, and gives any maximum of the density on a bond between two like atoms of a non-metal or metalloid to those atoms.", "Electrons between the atoms, as in an electride, count as an atom's unless the density has a maximum there."], "values": {"mean_charges_e": {"V": 1.29, "Mo": 1.02, "Rh": -0.4}, "mean_basin_volumes_Å3": {"V": 9.2, "Mo": 12.3, "Rh": 14.8}}, "structure": {"cell": {"a": 5.393, "c": 19.494}, "sites": [["V", "3a", 0, 0, 0], ["V", "3a", 0, 0, 0.2176], ["Mo", "3a", 0, 0, 0.4374], ["Rh", "9b", 0.1668, 0.8332, 0.3283], ["Rh", "9b", 0.1672, 0.8328, 0.5514], ["Rh", "9b", 0.1669, 0.8331, 0.7732]], "relaxed_in": "r²SCAN", "starting_structure": "a calculated one, made by putting other elements into a structure from the Materials Project or the Crystallography Open Database and relaxing it with the learned potential PET-OMat"}, "ground_state": {"method": "r²SCAN", "program": "our DFT code", "energy_above_hull_meV_per_atom": 6, "magnetic_order": "none"}, "run_times": {"this_property": ["Our DFT code, r²SCAN single point with Bader charges (12 atoms, 675 k-points): 61 s on 4 vCPUs (AMD EPYC)."]}}